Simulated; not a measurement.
{"formula": "Cr2Ni9Ge", "space_group": "P4/mmm", "property": "magnetic ground state among collinear orders", "method": {"name": "r²SCAN", "program": "dft", "known_error": "On metals of V to Ni other than oxides and halides in our tests, it told rightly whether a magnet has a net moment or is an antiferromagnet in 82 of 96, made strong magnets' net moments 14% too large on average, and gave moments to 13 of 22 that have no magnetic order. Its competing phases and elements may have used any of our builds. Put on one zero, their energies agreed within 0.13 meV per atom in nine of ten, but about one magnetic run in fifty ended in another state."}, "notes": ["The moments are spins alone, and a site's is that within a sphere whose radius is about 0.4 of its atom's shortest bond.", "A label such as Ni1 counts that element's sites, in the structure's order.", "The polarisation is averaged over about 0.1 eV.", "Moments that are too large can reverse the polarisation's sign, as they do in iron.", "r²SCAN puts the magnetic metals Cr, Fe and Co too low in energy beside many of their compounds, so one that has been made can seem unstable, most of all where that element is among its competing phases.", "In our tests r²SCAN made most magnetic metals' net moments too large, a few by over half. A weak moment can be several times too large, and even a large one may not be real."], "caution": "Some of these results are doubtful; see the notes after them.", "structure": {"cell": {"a": 3.53, "c": 10.583}, "sites": [["Cr", "2g", 0, 0, 0.334], ["Ni", "1c", 0.5, 0.5, 0], ["Ni", "2e", 0, 0.5, 0.5], ["Ni", "2h", 0.5, 0.5, 0.3323], ["Ni", "4i", 0, 0.5, 0.1662], ["Ge", "1a", 0, 0, 0]], "relaxed_in": "r²SCAN", "starting_structure": "a calculated one from the Alexandria database"}, "values": {"magnetic_order": "ferromagnetic", "kind_of_order_is_decided_in_this_method": true, "net_moment_μB_per_formula_unit": 5.41, "magnetisation_T": 0.48, "site_moments_μB": {"Cr": 2.5, "Ni1": 0.16, "Ni2": -0.16, "Ni4": 0.08}, "spin_polarisation_at_fermi_level_percent": 22, "list_of_orders": [{"order": "parallel spins", "energy_meV_per_magnetic_atom": 0}, {"order": "spins opposed in none of the Cr–Cr pairs at 3.51 Å, none at 3.53 Å and 1/5 at 7.06 Å", "energy_meV_per_magnetic_atom": 9.2}, {"order": "spins opposed in all of the Cr–Cr pairs at 3.51 Å, all at 3.53 Å and none at 7.06 Å", "energy_meV_per_magnetic_atom": 22}, {"order": "spins opposed in all of the Cr–Cr pairs at 3.51 Å, all at 3.53 Å and 1/5 at 7.06 Å", "energy_meV_per_magnetic_atom": 24}]}, "ground_state": {"method": "r²SCAN", "program": "dft", "energy_above_hull_meV_per_atom": 22}, "notes_on_the_results": {"notes": ["By their coarse meshes of k-points, the list's energies can be several meV off.", "This is the lowest state found from 14 collinear starts. The list's distances and energies, per Cr, are from rougher runs with fewer k-points, on the structure relaxed from parallel spins. With the two compared states relaxed and with the full k-points, the best other state lies 8.0 meV per Cr higher. The list leaves out further states, from +55 up."]}}